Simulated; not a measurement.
{"formula": "CsNO3", "space_group": "P3_1", "property": "surface energy and band edges", "of": {"face": "(1 0 -1 0)", "terminations": ["O, with O at 0.27 Å and O at 0.59 Å beneath it as cut", "O, with O at 0.14 Å, O at 0.26 Å and 2 N at 0.90 Å beneath it as cut"]}, "method": {"name": "r²SCAN on a slab, with HSE06 for the band edges that are marked so", "program": "dft", "known_error": "In our tests on ten faces, ionisation energies were on average 0.4 eV off in HSE06 and 0.8 in r²SCAN, and up to 1.1 and 1.7 too low (MgO), and seven faces' affinities 0.3 and 0.4 eV off on average, and up to 0.9 and 1.2; the surface energy is untested."}, "notes": ["The band edges are the crystal's own, and leave out the face's states in the gap, which either side may hold.", "The cut breaks 21.5 Cs–O (3.15 to 3.56 Å) bonds per nm², for the two new faces together.", "The slab's two sides differ, so its energy and stress are their means, and any pair of numbers is in the order of the terminations.", "The slab is bare and stoichiometric. A learned potential (PET-OMat) chose its cut and starting positions, from which r²SCAN relaxed it, with its middle held. A reconstruction may have been missed.", "The remaining notes are on the crystal's structure and ground state.", "The gap in r²SCAN is typically 20 to 30% too narrow, by our tests."], "caution": "Some of these results are doubtful; see the notes after them.", "values": {"mean_surface_energy_J_per_m2": 0.17, "ionisation_energy_eV": [6.21, 6.34], "electron_affinity_eV": [2.22, 2.35], "ionisation_energy_hse06_eV": [7.23, 7.36], "electron_affinity_hse06_eV": [1.74, 1.87], "filled_surface_states_above_valence_top_eV": 0.4, "mean_tensile_surface_stress_averaged_over_directions_N_per_m": 0.1, "outer_atoms_move_out_from_slab_middle_A": [{"O": 0.01}, {"O": -0.33}]}, "structure": {"cell": {"a": 10.881, "c": 7.709}, "sites": [["Cs", "3a", 0.0988, 0.2208, 0], ["Cs", "3a", 0.1099, 0.5548, 0.3496], ["Cs", "3a", 0.4455, 0.2296, 0.3709], ["N", "3a", 0.0963, 0.8981, 0.1346], ["N", "3a", 0.1358, 0.5978, 0.8249], ["N", "3a", 0.4673, 0.2269, 0.9029], ["O", "3a", 0.0132, 0.2347, 0.4285], ["O", "3a", 0.0687, 0.8173, 0.2617], ["O", "3a", 0.0761, 0.4678, 0.7979], ["O", "3a", 0.1018, 0.6475, 0.9511], ["O", "3a", 0.1099, 0.1059, 0.3773], ["O", "3a", 0.2326, 0.6825, 0.7237], ["O", "3a", 0.4221, 0.3088, 0.9417], ["O", "3a", 0.4228, 0.1488, 0.7724], ["O", "3a", 0.5601, 0.2232, -0.0025]], "relaxed_in": "r²SCAN", "starting_structure": "a calculated one from the Materials Project", "slab": {"atoms": 135, "thickness_A": 28.3, "surface_cell": {"a": 7.71, "b": 10.88, "gamma": 90.0}}}, "ground_state": {"method": "r²SCAN", "program": "dft", "energy_above_hull_meV_per_atom": 0, "magnetic_order": "none"}, "notes_on_the_results": {"notes": ["Relaxing moves O atoms by up to 1.6 Å, so the values are of a face that has rearranged, and may no longer end as it was cut.", "Another cut of this face gives 0.17 J/m², as the mean of its two sides."]}, "run_times": {"this_property": ["The learned potential PET-OMat, first guess at the structure, which DFT may not use (45 atoms): 14 s on 4 vCPUs (Intel Xeon).", "The learned potential PET-OMat, screening and relaxations of candidate slabs, 5 runs: from 4.2 min (at most 128 atoms, 1 face) to 16 min (at most 200 atoms, 10 faces) on 16 vCPUs, summing to 41 min.", "r²SCAN single point, 28 runs: from 14 s (45 atoms, 18 k-points) to 12 min (135 atoms, 25 k-points, cell with vacuum) on 16 vCPUs, summing to 61 min.", "r²SCAN single point (45 atoms, 16 k-points): 48 s on 4 vCPUs (Intel Xeon).", "r²SCAN relaxation in a fixed cell, 8 runs (cell with vacuum): from 77 s (135 atoms, 3 k-points, 6 steps) to 3.0 min (90 atoms, 6 k-points, 10 steps) on 16 vCPUs, summing to 14 min.", "r²SCAN single point with band energies, 4 runs (135 atoms, 6 k-points, cell with vacuum): from 2.3 min (bands at 11 k-points) to 3.9 min (bands at 17 k-points) on 16 vCPUs, summing to 13 min.", "r²SCAN single point with band energies (45 atoms, 9 k-points, bands at 1 k-point): 29 s on 4 vCPUs (Intel Xeon).", "HSE06 single point with band energies (45 atoms, 9 k-points, bands at 2 k-points): 64 s on 16 vCPUs (Intel Xeon).", "HSE06 single point, 4 runs (90 atoms, cell with vacuum): from 1.9 min (4 k-points) to 4.4 min (2 k-points) on 16 vCPUs, summing to 12 min.", "Together these used 38 vCPU-hours.", "These runs were for 8 cuts of its faces together."]}}